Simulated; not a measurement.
{"formula": "FeNi12Ga3", "space_group": "P4/mmm", "property": "Bader charges", "method": {"name": "r²SCAN, with Bader's analysis of the density", "program": "our DFT code", "known_error": "In our tests on over 100 crystals, our DFT code's and VASP's mean charges of an element differed by 0.01 e in the median, and by about 0.3 e at most, in perchlorates, where our DFT code's match a calculation with all the electrons."}, "notes": ["A Bader charge is not an oxidation state: in a salt it's usually smaller, and in an alloy it also counts how the atoms share the space.", "Our own script averages the atoms' charges, and gives any maximum of the density on a bond between two like atoms of a non-metal or metalloid to those atoms.", "Electrons between the atoms, as in an electride, count as an atom's unless the density has a maximum there.", "The remaining notes are on the crystal's structure and ground state.", "r²SCAN can give a metal moments that are too large, or that the real one lacks, and can choose the wrong order."], "values": {"mean_charges_e": {"Fe": 0.54, "Ni": -0.16, "Ga": 0.45}, "mean_basin_volumes_Å3": {"Fe": 10.0, "Ni": 11.1, "Ga": 11.0}}, "structure": {"cell": {"a": 3.536, "c": 14.112}, "sites": [["Fe", "1a", 0, 0, 0], ["Ni", "1c", 0.5, 0.5, 0], ["Ni", "1d", 0.5, 0.5, 0.5], ["Ni", "2h", 0.5, 0.5, 0.249], ["Ni", "4i", 0, 0.5, 0.1223], ["Ni", "4i", 0, 0.5, 0.3743], ["Ga", "1b", 0, 0, 0.5], ["Ga", "2g", 0, 0, 0.2495]], "relaxed_in": "r²SCAN", "starting_structure": "a calculated one from the Alexandria database"}, "ground_state": {"method": "r²SCAN", "program": "our DFT code", "energy_above_hull_meV_per_atom": 0, "magnetic_order": "ferromagnetic"}, "run_times": {"this_property": ["Our DFT code, r²SCAN single point with Bader charges (16 atoms, 1,176 k-points, spin-polarised): 99 s on 16 vCPUs (AMD EPYC)."]}}